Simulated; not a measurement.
{"formula": "RbLaP2S6", "space_group": "P2_1/c", "property": "orbital make-up of the electronic states", "method": {"name": "r²SCAN+rVV10, with Löwdin's projections of the states", "program": "our DFT code", "known_error": "In our tests on 61 crystals, our DFT code and VASP agreed within 0.05 eV on a centre and 1 point on a share nine times in ten, but another choice of orbitals often changes a share by 10 to 60% of itself, and typically moves a centre by 0.1 eV, or by 0.3 for an early metal's d and 0.7 for a metal's p."}, "notes": ["Our DFT code projects the states on free atoms' orbitals, made orthogonal by Löwdin's method, and our own script averages over energy, so counts and shares are approximate.", "A shell's centre is the mean energy of the middle 80% of its filled states, over all its element's atoms, and its marks are the means around their 10% and 90% points. Its count includes its share of the bonds, so a formally empty shell has one too.", "Energies are from the valence-band top, and states are counted down to −12 eV, or −17 for Rb 4p, La 5d, P 3p and S 3p. A shell may have gaps between its marks, so its centre is a mean and needn't be a level. Weight in a distant band can pull a mark far out, and the centre too.", "The shares of the highest filled and the lowest empty state are means over any states that are degenerate with them. Those within 0.3 eV can differ, since a flatter band nearby can outweigh that state.", "The rest of the states lies in shells that aren't named, such as most elements' outer s, or in no orbital, as between the atoms. Most metals' empty p shells aren't projected on, so their neighbours' counts and shares take in part of that weight.", "The d shell of La is wide enough to take in part of the neighbours' states, so its weight in the filled states can be too high.", "The f shell of La is empty in the free atom, so its count is mixed in from other states, and its weight in the filled states depends much on the projection.", "r²SCAN puts the empty f levels of La too low, so their share of the lowest empty states can be too high.", "These states are calculated without spin–orbit coupling, which would split Rb 4p.", "The remaining notes are on the crystal's structure and ground state.", "The gap in r²SCAN+rVV10 is typically 20 to 30% too narrow, by our tests."], "values": {"filled_shells": {"Rb 4p": {"electrons_per_atom": 6.0, "centre_eV": -9.55, "lower_mark_eV": -9.6, "upper_mark_eV": -9.4}, "La 5d": {"electrons_per_atom": 1.7, "centre_eV": null, "lower_mark_eV": null, "upper_mark_eV": -0.7}, "La 4f": {"electrons_per_atom": 0.2, "centre_eV": -1.12, "lower_mark_eV": -3.5, "upper_mark_eV": -0.2}, "P 3p": {"electrons_per_atom": 2.9, "centre_eV": null, "lower_mark_eV": null, "upper_mark_eV": -2.6}, "S 3p": {"electrons_per_atom": 4.6, "centre_eV": -1.95, "lower_mark_eV": -5.5, "upper_mark_eV": -0.3}}, "shares_within_0.3_eV_of_the_valence_band_top_percent": {"S 3p": 91, "P 3p": 2, "La 5d": 2, "La 4f": 1, "the rest": 4}, "shares_within_0.3_eV_of_the_conduction_band_bottom_percent": {"La 4f": 70, "La 5d": 9, "S 3p": 7, "P 3p": 4, "the rest": 9}, "shares_of_the_highest_filled_state_percent": {"S 3p": 90, "P 3p": 3, "La 5d": 2, "La 4f": 1, "the rest": 4}, "shares_of_the_lowest_empty_state_percent": {"La 4f": 36, "La 5d": 20, "S 3p": 17, "P 3p": 8, "the rest": 18}}, "structure": {"cell": {"a": 12.247, "b": 7.509, "c": 11.477, "beta": 108.94}, "sites": [["Rb", "4e", 0.1211, 0.0786, 0.3701], ["La", "4e", 0.3554, 0.6043, 0.5997], ["P", "4e", 0.217, 0.6228, 0.2746], ["P", "4e", 0.3299, 0.1002, 0.7563], ["S", "4e", 0.1236, 0.5294, 0.3753], ["S", "4e", 0.1367, 0.7136, 0.1028], ["S", "4e", 0.227, 0.2159, 0.1463], ["S", "4e", 0.3328, 0.6918, 0.8675], ["S", "4e", 0.4102, 0.187, 0.931], ["S", "4e", 0.4447, 0.517, 0.1846]], "relaxed_in": "r²SCAN+rVV10", "starting_structure": "a calculated one from the Open Quantum Materials Database"}, "ground_state": {"method": "r²SCAN+rVV10", "program": "our DFT code", "energy_above_hull_meV_per_atom": 0, "magnetic_order": "none"}, "notes_on_the_results": {"notes": ["Part of La 5d lies far down, among the s bands, which pull its lower mark down to −11.4 eV, and can pull its centre too, which comes out at −3.01 eV, so neither is given as a value.", "Part of P 3p lies far down, among the s bands, which pull its lower mark down to −12.6 eV, and can pull its centre too, which comes out at −6.85 eV, so neither is given as a value.", "The highest energy at which Rb 4p holds most of the states is −9.48 eV, and the next band begins 0.10 eV above that."]}, "run_times": {"this_property": ["Our DFT code, r²SCAN+rVV10 single point with density of states (40 atoms, 36 k-points, 200-point k-mesh for the density of states): 2.2 min on 16 vCPUs (AMD EPYC)."]}}